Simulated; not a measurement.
{"molecule": "Ti(NH2)2", "what": "How diamidotitanium ionises, takes up an electron and breaks into ions, in the gas", "formula": "H4N2Ti", "ligands": {"NH2": "amido"}, "about": "Each species is calculated as one molecule in vacuum, in its lowest form found. Molecules are chosen to fill series, and some have never been made.", "series": ["The ions of M(NH2)2, in the gas", "The ions of Ti(NH2)X, in the gas", "The ions of TiX2, in the gas", "The ions of TiCp₂₋ₙ(NH2)ₙ, in the gas", "The ions of TiF₂₋ₙ(NH2)ₙ, in the gas", "The ions of TiClₙ(NH2)2, in the gas", "The ions of TiCl₂₋ₙ(NH2)ₙ, in the gas", "The ions of Ti(NH2)ₙ, in the gas", "The ions of Ti(NH2)2(NMe2)ₙ, in the gas", "The ions of Ti(NH2)₂₋ₙ(NMe2)ₙ, in the gas", "Ions by the loss of NH2 from M(NH2)2, in the gas", "Ions by the loss of NH2 from Ti(NH2)X, in the gas", "Ions by the loss of X from Ti(NH2)X, in the gas", "Ions by the loss of X from TiX2, in the gas", "Ions by the loss of NH2 from TiClₙ(NH2)2, in the gas", "Ions by the loss of NH2 from Ti(NH2)ₙ, in the gas", "Ions by the loss of NH2 from Ti(NH2)2(NMe2)ₙ, in the gas"], "method": {"program": "PySCF 2.15.1, with density fitting. Our own code converges most of its orbitals, by direct minimisation, moves the atoms, and does some of its sums in a faster order.", "structures": "Relaxed in ωB97X-D3(BJ) and def2-TZVP (def2-SVP on C and H past 12 atoms), with core potentials beyond Kr, and with diffuse s and p functions for an anion. Differences of its forces gave the harmonic vibrations. Hirshfeld's charges and spins rest on spherical, spin-restricted Hartree–Fock atoms in their ground configurations, with fractional fillings.", "search": "A neutral's shapes, conformers and spins were searched with the learned potential OrbMol-v2, and then with DFT. Each ion was relaxed in its likely spins, first in def2-SVP, from the neutral's structure, from forms that the potential proposed and, with up to 8 atoms, from stretched and bent ones. It's the lowest form that any start reached, even if its bonds changed. Other isomers weren't searched for, and may lie lower.", "energies": "Differences of single points on those structures, with all electrons and scalar relativity (X2C), in x2c-TZVPPall with diffuse s, p and d functions (on H, x2c-TZVPall with a diffuse s). Each electronic state is the lowest found in ωB97X-D3(BJ), and the other methods start from it. Open shells are unrestricted, and so is a singlet where that was found to lower it. The main method is ωB97M-V, whose VV10 term is added after convergence, and B2GP-PLYP is a double hybrid. Each species has the spin that is lowest in ωB97M-V, unless all three other functionals put another lower. PBE0, and r²SCAN more so, tend to spread a hole or an extra electron too widely, which makes such ions too stable. An anion counts only if it holds its electron, in ωB97M-V and at its own structure, since the energy of one that doesn't depends on the basis.", "CCSD(T)": "On BHandHLYP's determinant of the same state, in x2c-QZVPPall with diffuse s to f functions (on H, x2c-TZVPPall with diffuse s and p). The empty orbitals are cut to the natural ones with fillings over about 10⁻⁴, and MP2 adds the rest. The valence is correlated, with the outer core of groups 1 to 12 and the filled d shell of groups 13 and 14. It isn't extrapolated to a complete basis.", "shared_terms": "Every method's value includes the same spin–orbit shift, from two-component X2C with Boettger's screening, in a split-valence basis, with 30% exact and 70% non-collinear Slater exchange, whose spin part is scaled where a transition metal's spin would otherwise change. In tests that scaling itself lowered a state by up to 0.14 eV (2% of an ionisation energy), and which states had it isn't recorded. The shift can also miss much of a degenerate level's lowering, which matters most in small radicals of heavy metals. Adiabatic values and thresholds are for 0 K, with the same unscaled zero-point energies. Vertical ones have none. An affinity is positive where the anion lies below the neutral.", "neutrals_whose_search_was_refined_in_PBE0-D3(BJ)_in_dft": ["NH2"]}, "checks_against_measurements": ["On 24 measured vertical ionisation energies of transition metals' compounds (d⁰ and d¹⁰ halides and oxides, metallocenes and two carbonyls), ωB97M-V is off by a mean of 0.22 eV (2.3%), which passes the limit of 5% that was set beforehand, as do its trends. It had no case like this one, so this counts as unchecked.", "On 23 measured adiabatic ionisation energies of transition metals' compounds (small oxides, carbonyls, Cp compounds and three monofluorides), ωB97M-V is off by a mean of 0.22 eV (2.9%), which passes the limit of 5% that was set beforehand, as do its trends. It had no case like this one, so this counts as unchecked.", "On 36 measured adiabatic electron affinities of transition metals' compounds (mostly oxides and carbonyls, with only two halides), ωB97M-V is off by a mean of 0.20 eV (9.8%), which passes the limit of 12% that was set beforehand, as do its trends. It had no case like this one, so this counts as unchecked.", "On 14 measured vertical detachment energies (two thirds of them of metal halides' closed-shell anions), ωB97M-V is off by a mean of 0.13 eV (2.7%), but that is too few to judge. It gave no value for 1 more. Its mean signed error is -2.0%, and its largest is 0.22 eV. Its differences between related molecules are 17% off, and 5 of the 5 that are clearly not zero have the right sign. The other methods' mean errors are PBE0-D3(BJ) 11.1% on 14, r²SCAN-D4 15.0% on 14, B2GP-PLYP-D3(BJ) 5.4% on 14, CCSD(T) 1.2% on 14.", "On 16 measured thresholds of dissociative ionisation (of halomethanes, three hydrides and three carbonyls), ωB97M-V is off by a mean of 0.25 eV (2.1%), which passes the limit of 3% that was set beforehand, as do its trends. It had no case like this one, so this counts as unchecked.", "Vertical affinities and the other thresholds have no check of their own."], "check_of_the_search": "120 of these molecules, of up to 25 atoms, were drawn at random and calculated again from other starts, with twice the search. Of 63 main-group ones, 59 kept their ionisation energies and adiabatic affinity within 0.05 eV (about 0.5% of an ionisation energy), and in 1 a value changed by over 0.2 eV or only one search found the ion. Of 57 with a transition metal, 54 kept their ionisation energies and adiabatic affinity within 0.05 eV (about 0.5% of an ionisation energy), and in none a value changed by over 0.2 eV or only one search found the ion.", "check_in_a_second_code": "Psi4 1.11 repeated ωB97M-V's single points for 56 small molecules drawn at random, from its own first guess and with no search for the electronic state. Of 99 adiabatic ionisation energies and affinities, 88 agree within 0.02 eV (about 0.2% of an ionisation energy, or 1% of an affinity), and 9 differ by over 0.1 eV. In 8 of those Psi4's total energies are the higher, as they would be if it stopped in a higher state. The median difference is 0.3 meV. ", "doubts": ["Some of these results are doubtful; see the notes after them."], "ionisation": {"vertical_ionisation_energy": {"eV": {"ωB97M-V": 6.45, "PBE0-D3(BJ)": 6.48, "r²SCAN-D4": 6.48, "B2GP-PLYP-D3(BJ)": 6.46, "CCSD(T)": 6.5}, "agreement": "They agree on its sign, and span 0.05 eV (1% of ωB97M-V's).", "of_which_eV": {"spin–orbit": 0.0}}, "adiabatic_ionisation_energy": {"eV": {"ωB97M-V": 6.32, "PBE0-D3(BJ)": 6.34, "r²SCAN-D4": 6.36, "B2GP-PLYP-D3(BJ)": 6.34, "CCSD(T)": 6.39}, "agreement": "They agree on its sign, and span 0.07 eV (1% of ωB97M-V's).", "of_which_eV": {"zero-point": 0.05, "spin–orbit": 0.0}}, "the_ion's_relaxation_from_the_neutral's_structure_in_ωB97M-V_eV": -0.18, "the_orbital_that_is_emptied_in_ωB97M-V": {"percent_on": {"Ti 3d": 47, "Ti 4s": 46, "beyond the free atoms' filled and partly filled shells": 4}, "rms_radius_Å": 1.6, "without_that_electron_it_is_a": "doublet"}}, "attachment": {"vertical_electron_affinity": {"eV": {"ωB97M-V": 0.34, "PBE0-D3(BJ)": 0.27, "r²SCAN-D4": 0.23, "B2GP-PLYP-D3(BJ)": 0.22, "CCSD(T)": 0.46}, "agreement": "They agree on its sign, and span 0.24 eV (71% of ωB97M-V's).", "of_which_eV": {"spin–orbit": 0.0}}, "adiabatic_electron_affinity": {"eV": {"ωB97M-V": 0.42, "PBE0-D3(BJ)": 0.32, "r²SCAN-D4": 0.27, "B2GP-PLYP-D3(BJ)": 0.3, "CCSD(T)": 0.53}, "agreement": "They agree on its sign, and span 0.26 eV (62% of ωB97M-V's).", "of_which_eV": {"zero-point": 0.04, "spin–orbit": 0.0}}, "anion's_vertical_detachment_energy": {"eV": {"ωB97M-V": 0.42, "PBE0-D3(BJ)": 0.34, "r²SCAN-D4": 0.29, "B2GP-PLYP-D3(BJ)": 0.29, "CCSD(T)": 0.53}, "agreement": "They agree on its sign, and span 0.24 eV (57% of ωB97M-V's).", "of_which_eV": {"spin–orbit": 0.0}}, "the_ion's_relaxation_from_the_neutral's_structure_in_ωB97M-V_eV": -0.04, "the_extra_electron's_orbital_in_the_relaxed_anion_in_ωB97M-V": {"percent_on": {"Ti 4s": 56, "Ti 3d": 19, "beyond the free atoms' filled and partly filled shells": 21}, "rms_radius_Å": 2.8, "without_that_electron_it_is_a": "triplet"}}, "breaking": {"a_threshold_is": "The least energy that an electron has to bring, for two parts at rest in their lowest forms. An ion can appear later than that, since no barrier or rate of breaking is calculated, and attachment happens only at the molecule's resonances, which aren't calculated either. A negative threshold means that the step gives out energy. To break a bond into neutrals or an ion pair, an electron usually has to excite the molecule first, which can take several eV more than the energy given. Only the breaks that are listed were calculated, and another, such as one within a ligand or the loss of H2 or HX, may need less.", "breaks": [{"parts": [{"species": "Ti(NH2)", "name": "amidotitanium", "spins": {"Ti(NH2)": "quartet", "Ti(NH2)⁺": "triplet", "Ti(NH2)⁻": "triplet"}, "in_ωB97M-V_eV": {"adiabatic ionisation energy": 6.16, "adiabatic electron affinity": 0.73}}, {"species": "NH2", "name": "amino radical", "spins": {"NH2": "doublet", "NH2⁺": "triplet", "NH2⁻": "singlet"}, "in_ωB97M-V_eV": {"adiabatic ionisation energy": 11.11, "adiabatic electron affinity": 0.67}}], "thresholds": [{"bond dissociation energy at 0 K": "Ti(NH2)2 → Ti(NH2) + NH2", "eV": {"ωB97M-V": 4.03, "PBE0-D3(BJ)": 3.93, "r²SCAN-D4": 3.96, "B2GP-PLYP-D3(BJ)": 4.06, "CCSD(T)": 4.21}, "agreement": "They agree on its sign, and span 0.28 eV (7% of ωB97M-V's).", "of_which_eV": {"zero-point": -0.15, "spin–orbit": 0.0}}, {"dissociative ionisation": "e⁻ + Ti(NH2)2 → Ti(NH2)⁺ + NH2 + 2 e⁻", "eV": {"ωB97M-V": 10.19, "PBE0-D3(BJ)": 10.23, "r²SCAN-D4": 10.36, "B2GP-PLYP-D3(BJ)": 10.28, "CCSD(T)": 10.49}, "agreement": "They agree on its sign, and span 0.30 eV (3% of ωB97M-V's).", "of_which_eV": {"zero-point": -0.13, "spin–orbit": 0.0}, "dissociation_energy_of_Ti(NH2)2⁺_into_these_in_ωB97M-V_eV": 3.87}, {"dissociative ionisation": "e⁻ + Ti(NH2)2 → Ti(NH2) + NH2⁺ + 2 e⁻", "eV": {"ωB97M-V": 15.14, "PBE0-D3(BJ)": 15.02, "r²SCAN-D4": 15.05, "B2GP-PLYP-D3(BJ)": 15.15, "CCSD(T)": 15.33}, "agreement": "They agree on its sign, and span 0.31 eV (2% of ωB97M-V's).", "of_which_eV": {"zero-point": -0.21, "spin–orbit": 0.0}, "dissociation_energy_of_Ti(NH2)2⁺_into_these_in_ωB97M-V_eV": 8.82}, {"dissociative attachment": "e⁻ + Ti(NH2)2 → Ti(NH2)⁻ + NH2", "eV": {"ωB97M-V": 3.31, "PBE0-D3(BJ)": 3.37, "r²SCAN-D4": 3.49, "B2GP-PLYP-D3(BJ)": 3.39, "CCSD(T)": 3.35}, "agreement": "They agree on its sign, and span 0.18 eV (5% of ωB97M-V's).", "of_which_eV": {"zero-point": -0.17, "spin–orbit": 0.0}, "dissociation_energy_of_Ti(NH2)2⁻_into_these_in_ωB97M-V_eV": 3.73}, {"dissociative attachment": "e⁻ + Ti(NH2)2 → Ti(NH2) + NH2⁻", "eV": {"ωB97M-V": 3.36, "PBE0-D3(BJ)": 3.39, "r²SCAN-D4": 3.43, "B2GP-PLYP-D3(BJ)": 3.42, "CCSD(T)": 3.48}, "agreement": "They agree on its sign, and span 0.12 eV (4% of ωB97M-V's).", "of_which_eV": {"zero-point": -0.16, "spin–orbit": 0.0}, "dissociation_energy_of_Ti(NH2)2⁻_into_these_in_ωB97M-V_eV": 3.79}, {"ion pair": "e⁻ + Ti(NH2)2 → Ti(NH2)⁺ + NH2⁻ + e⁻", "eV": {"ωB97M-V": 9.52, "PBE0-D3(BJ)": 9.69, "r²SCAN-D4": 9.83, "B2GP-PLYP-D3(BJ)": 9.64, "CCSD(T)": 9.77}, "agreement": "They agree on its sign, and span 0.31 eV (3% of ωB97M-V's).", "of_which_eV": {"zero-point": -0.14, "spin–orbit": 0.0}}]}], "notes": ["In ωB97M-V the lowest dissociative ionisation here is e⁻ + Ti(NH2)2 → Ti(NH2)⁺ + NH2 + 2 e⁻, at 10.19 eV. It's the lowest in the other methods too.", "In ωB97M-V the lowest dissociative attachment here is e⁻ + Ti(NH2)2 → Ti(NH2)⁻ + NH2, at 3.31 eV. Another is lower in r²SCAN-D4."]}, "structures": [{"species": "Ti(NH2)2", "spin": "triplet", "⟨S²⟩_in_ωB97M-V": 2.01, "spins_relaxed": ["singlet", "triplet"], "electronic_energies_of_other_low_spins_over_this_one_eV": {"singlet": {"ωB97M-V": 0.32, "PBE0-D3(BJ)": 0.39, "r²SCAN-D4": 0.38, "B2GP-PLYP-D3(BJ)": 0.39, "note": "This is a mixture of spins (⟨S²⟩ is 1.00 in ωB97M-V), so the pure singlet's gap may differ much. It's probably about twice as large."}}, "starts_relaxed": {"by the learned potential": 66, "by DFT": 10}, "in_ωB97X-D3(BJ)": {"parts": [{"part": "Ti", "count": 1, "Hirshfeld_charge_e": 0.42, "Hirshfeld_spin": 1.96}, {"part": "NH2", "count": 2, "distances_Å": {"Ti–N": 1.926}, "Hirshfeld_charge_e": -0.21, "Hirshfeld_spin": 0.02}], "angles_degrees": {"N–Ti–N": [131]}, "zero_point_energy_eV": 1.306, "harmonic_wavenumbers_cm⁻¹": "132 141 194 394 462 467 471 640 686 1553 1555 3544 3546 3639 3639", "atoms_Å": "Ti 0.000 0.000 0.000; N 1.662 -0.206 0.951; H 2.021 0.352 1.714; H 2.348 -0.924 0.744; N -1.392 1.318 0.180; H -2.235 1.338 -0.385; H -1.432 2.100 0.820"}}, {"species": "Ti(NH2)2⁺", "spin": "doublet", "⟨S²⟩_in_ωB97M-V": 0.76, "spins_relaxed": ["doublet", "quartet"], "starts_relaxed": {"by the learned potential": 26, "by DFT": 6}, "in_ωB97X-D3(BJ)": {"parts": [{"part": "Ti", "count": 1, "Hirshfeld_charge_e": 1.02, "Hirshfeld_spin": 1.02}, {"part": "NH2", "count": 2, "distances_Å": {"Ti–N": 1.846}, "Hirshfeld_charge_e": -0.01, "Hirshfeld_spin": -0.01}], "angles_degrees": {"N–Ti–N": [120]}, "zero_point_energy_eV": 1.352, "harmonic_wavenumbers_cm⁻¹": "168 198 252 469 573 622 632 758 788 1551 1560 3514 3521 3601 3602", "atoms_Å": "Ti 0.000 0.000 0.000; N -1.666 -0.792 -0.065; H -2.355 -0.766 -0.812; H -2.038 -1.350 0.699; N 1.063 -0.203 1.495; H 0.770 -0.744 2.305; H 1.992 0.168 1.673"}}, {"species": "Ti(NH2)2⁻", "spin": "doublet", "⟨S²⟩_in_ωB97M-V": 0.87, "spins_relaxed": ["doublet", "quartet"], "electronic_energies_of_other_low_spins_over_this_one_eV": {"quartet": {"ωB97M-V": 0.49, "PBE0-D3(BJ)": 0.33, "r²SCAN-D4": 0.28, "B2GP-PLYP-D3(BJ)": 0.43}}, "starts_relaxed": {"by the learned potential": 44, "by DFT": 11}, "in_ωB97X-D3(BJ)": {"parts": [{"part": "Ti", "count": 1, "Hirshfeld_charge_e": -0.32, "Hirshfeld_spin": 1.04}, {"part": "NH2", "count": 2, "distances_Å": {"Ti–N": 1.955}, "Hirshfeld_charge_e": -0.34, "Hirshfeld_spin": -0.02}], "angles_degrees": {"N–Ti–N": [138]}, "zero_point_energy_eV": 1.263, "harmonic_wavenumbers_cm⁻¹": "110 148 190 322 327 338 386 582 630 1532 1533 3490 3492 3645 3646", "atoms_Å": "Ti 0.000 0.000 0.000; N 1.714 -0.310 0.888; H 2.245 0.141 1.618; H 2.242 -1.119 0.565; N -1.499 1.250 0.117; H -2.252 1.103 -0.553; H -1.741 2.042 0.694"}}], "notes_on_the_results": {"doubts": ["In the reference determinant of CCSD(T), Ti(NH2)2⁻ is a mixture of spins (⟨S²⟩ is 1.18, against 0.75 for a pure doublet), which makes CCSD(T) and B2GP-PLYP-D3(BJ) less sure.", "In the reference determinant of CCSD(T), Ti(NH2)2⁻ at the neutral's structure is a mixture of spins (⟨S²⟩ is 1.20, against 0.75 for a pure doublet), which makes CCSD(T) and B2GP-PLYP-D3(BJ) less sure."]}, "run_times": ["search over shapes, conformers and spins, with the learned potential OrbMol-v2, 2 runs (4 to 7 atoms): 14 to 27 s each on 4 vCPUs (AMD EPYC, Intel Xeon).", "ωB97X-D3(BJ) relaxations of a neutral species, with its vibrations, and its single points in four functionals and with spin–orbit coupling, and its ions at that structure, its Hartree–Fock orbitals and its dipole in small fields, in PySCF, 3 runs (3 to 7 atoms): 36 to 791 s each on 4 vCPUs (AMD EPYC).", "CCSD(T) in a quadruple-zeta basis, in PySCF, 3 runs (7 atoms): 166 to 970 s each on 8 vCPUs (AMD EPYC).", "search over the ions' shapes, conformers and spins, with the learned potential OrbMol-v2, 3 runs (3 to 7 atoms): 15 to 36 s each on 4 vCPUs (AMD EPYC, Intel Xeon).", "ωB97X-D3(BJ) relaxations of a cation, with its vibrations, and its single points in four functionals and with spin–orbit coupling, in PySCF, 3 runs (3 to 7 atoms): 22 to 601 s each on 4 vCPUs (AMD EPYC).", "ωB97X-D3(BJ) relaxations of an anion, with its vibrations, and its single points in four functionals and with spin–orbit coupling, in PySCF, 3 runs (3 to 7 atoms): 26 to 673 s each on 4 vCPUs (AMD EPYC).", "CCSD(T) in a quadruple-zeta basis, in PySCF, 6 runs (3 to 4 atoms): 9 to 169 s each on 4 vCPUs (AMD EPYC, Intel Xeon)."]}